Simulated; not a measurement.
{"guest": "Hf", "face": "NiAl(110)", "about": "Hf in place of Al, from the face inwards. That bears on whether it gathers at the face of a growing film of NiAl, or is buried in it. The face was cut from the crystal with a = 2.88 Å, with Al and Ni outermost.", "method": "Plane-wave PAW DFT in VASP 6.6.1, with its usual datasets at 450 eV. rev-vdW-DF2 made the structures, from the proposals of the learned potential PET-MAD. RPBE, BEEF-vdW and r²SCAN+rVV10 are single points on those, with all lengths scaled to each one's own lattice. The face is an ideal one, in a small cell with no other defect, and energies are electronic unless they say otherwise. The slab is Al36Ni36, 10.3 Å thick with its lowest 24 atoms held, in a cell of 0.70 nm² by 23.7 Å. Its k-mesh is 3×3 for structures and 4×4 shifted for energies, which are extrapolated from a Gaussian smearing of 0.2 eV, and have a dipole correction. The slab's runs have no spin, and each state was tested for a magnet from one start in rev-vdW-DF2. Against rev-vdW-DF2's, lengths are +1.3% in RPBE, +0.7% in BEEF-vdW, -0.7% in r²SCAN+rVV10. The guest is counted from solid Hf, and the atom that it replaces from solid Al, which needn't be in equilibrium with this compound.", "search": "One Al atom was replaced in each of 3 of its planes. At each site, PET-MAD relaxed 32 starts up to 1.5 Å off the site, and DFT the lowest one or two that stayed within 2.4 Å of it and left the other atoms on theirs. Any structure in which whole planes of the film had slid was set aside, even if lower, since these values are for the unfaulted film. The guest may be lower between the atoms, on top of the face, or where a neighbour has filled the site, none of which is sought here, and nor is any barrier.", "known_errors": ["Our check against measurements, mostly quoted ones, had only lone atoms in pure metals, with no halogen and only two on a lattice site. It added the interstitials' zero-point energies. For the deepest H's energy against the enthalpy of solution in the bulk, in 14 cases (H), rev-vdW-DF2 was off by a mean 0.11 eV (24% of their mean size), and by 21% in the changes between them, which met our mark. The first figure is 42% in RPBE, 52% in BEEF-vdW and 23% in r²SCAN+rVV10. For the face's state against the deepest, beside the enthalpy of segregation, in 15 cases (C, S, Si and H), rev-vdW-DF2 was off by a mean 0.29 eV (23% of their mean size), and by 56% in the changes between them, which missed our mark. The first figure is 25% in RPBE, 25% in BEEF-vdW and 30% in r²SCAN+rVV10. Those on a lattice site were off by 0.70 eV (50%) and 0.75 eV (79%), against measurements that we had marked beforehand as weak.", "In random samples, the differences between a case's states and tops moved by a mean 0.01 eV (1% of their mean size) and at most 0.10 eV, in 174 cases, with two more k-points each way in rev-vdW-DF2. Lone atoms' formation energies then moved by a mean 0.01 eV (1% of their mean size) and at most 0.14 eV, in 171 cases. The Bader charges' grid wasn't tested.", "Our DFT code, a second code with its own datasets, differed on the energies between states and tops by a mean 0.02 eV (1% of their mean size) and at most 0.14 eV, in 122 cases, and in r²SCAN+rVV10 by a mean 0.02 eV (1% of their mean size) and at most 0.15 eV, in 122 cases. It didn't repeat the formation energies.", "On lattice sites, a larger slab moved those differences in rev-vdW-DF2 by a mean 0.11 eV (13% of their mean size) and at most 0.53 eV, in 18 cases, and the formation energies by a mean 0.09 eV (5% of their mean size) and at most 0.59 eV, in 20 cases.", "Between the atoms, a larger slab moved those differences in rev-vdW-DF2 by a mean 0.08 eV (4% of their mean size) and at most 0.37 eV, in 9 cases, and the formation energies by a mean 0.05 eV (4% of their mean size) and at most 0.20 eV, in 9 cases.", "With three times the starts, on the same potential, 1 of 119 states and 1 of 15 tops were new or over 0.05 eV lower."], "sites": [{"site_under_the_outermost_atoms_Å": 0.0, "the_guest_lies": "in the site", "formation_energy_eV": {"rev-vdW-DF2": 0.32, "RPBE": 0.28, "BEEF-vdW": 0.36, "r²SCAN+rVV10": 0.3, "range": "0.08 eV, 25% of their mean size", "signs": "agree"}, "energy_over_that_at_4.2_Å_eV": {"rev-vdW-DF2": -0.41, "RPBE": -0.46, "BEEF-vdW": -0.45, "r²SCAN+rVV10": -0.6, "range": "0.19 eV, 40% of their mean size", "signs": "agree"}, "in_rev-vdW-DF2": {"move_off_the_site_Å": 0.17, "height_over_the_clean_face's_outermost_atoms_Å": 0.17, "nearest_neighbours_Å": {"Ni": [2.58, 2.58, 2.59, 2.59, 2.65, 2.65], "Al": [2.94, 2.94, 3.05, 3.05]}, "bader_charge_e": 1.28, "largest_move_of_a_film_atom_Å": 0.09, "it_and_its_neighbours_Å": "Hf 0.00 0.00 0.17; Ni 1.43 2.11 -0.19; Ni -1.43 -2.11 -0.19; Ni 2.46 -0.75 -0.19; Ni -2.46 0.75 -0.19; Ni -0.47 1.33 -2.07; Ni 0.47 -1.33 -2.07; Al 0.97 -2.77 0.01; Al -0.97 2.77 0.01; Al -1.92 -0.68 -2.09; Al 1.92 0.68 -2.09"}}, {"site_under_the_outermost_atoms_Å": 2.1, "the_guest_lies": "in the site", "formation_energy_eV": {"rev-vdW-DF2": 0.49, "RPBE": 0.5, "BEEF-vdW": 0.56, "r²SCAN+rVV10": 0.65, "range": "0.16 eV, 29% of their mean size", "signs": "agree"}, "energy_over_that_at_4.2_Å_eV": {"rev-vdW-DF2": -0.25, "RPBE": -0.25, "BEEF-vdW": -0.25, "r²SCAN+rVV10": -0.25, "range": "0.00 eV, 0% of their mean size", "signs": "agree"}, "in_rev-vdW-DF2": {"move_off_the_site_Å": 0.11, "height_over_the_clean_face's_outermost_atoms_Å": -2.01, "nearest_neighbours_Å": {"Ni": [2.49, 2.49, 2.55, 2.55, 2.57, 2.57, 2.61, 2.61], "Al": [2.92, 2.92, 2.95, 2.95, 2.97, 2.97]}, "bader_charge_e": 1.29, "largest_move_of_a_film_atom_Å": 0.18, "it_and_its_neighbours_Å": "Hf 0.00 0.00 -2.01; Ni 0.51 -1.42 -0.03; Ni -0.51 1.42 -0.03; Ni -1.45 -2.10 -2.12; Ni 1.45 2.10 -2.12; Ni 2.46 -0.72 -2.12; Ni -2.46 0.72 -2.12; Ni -0.49 1.39 -4.17; Ni 0.49 -1.39 -4.17; Al 0.98 -2.75 -2.08; Al -0.98 2.75 -2.08; Al -1.95 -0.70 0.09; Al 1.95 0.70 0.09; Al 1.93 0.68 -4.17; Al -1.93 -0.68 -4.16"}}, {"site_under_the_outermost_atoms_Å": 4.2, "the_guest_lies": "in the site", "formation_energy_eV": {"rev-vdW-DF2": 0.73, "RPBE": 0.75, "BEEF-vdW": 0.81, "r²SCAN+rVV10": 0.9, "range": "0.17 eV, 21% of their mean size", "signs": "agree"}, "in_rev-vdW-DF2": {"move_off_the_site_Å": 0.07, "height_over_the_clean_face's_outermost_atoms_Å": -4.1, "nearest_neighbours_Å": {"Ni": [2.55, 2.55, 2.56, 2.56, 2.56, 2.56, 2.58, 2.58], "Al": [2.92, 2.92, 2.92, 2.92, 2.94, 2.94]}, "bader_charge_e": 1.3, "largest_move_of_a_film_atom_Å": 0.14, "it_and_its_neighbours_Å": "Hf 0.00 0.00 -4.10; Ni -1.47 -2.09 -4.12; Ni 1.47 2.09 -4.12; Ni -0.50 1.40 -2.02; Ni 0.50 -1.40 -2.02; Ni -2.46 0.69 -4.12; Ni 2.46 -0.69 -4.12; Ni -0.48 1.38 -6.22; Ni 0.48 -1.38 -6.22; Al 1.94 0.69 -2.03; Al -1.94 -0.69 -2.03; Al -0.98 2.75 -4.13; Al 0.98 -2.75 -4.13; Al -1.94 -0.69 -6.20; Al 1.94 0.69 -6.20"}}], "run_times": ["rev-vdW-DF2 single points on a crystal at several volumes in VASP, 3 runs (1 to 2 atoms): 280 to 381 s each on 16 vCPUs (AMD EPYC, Intel Xeon).", "RPBE single points on a crystal at several volumes in VASP, 3 runs (1 to 2 atoms): 19 to 37 s each on 16 vCPUs (AMD EPYC).", "BEEF-vdW single points on a crystal at several volumes in VASP, 3 runs (1 to 2 atoms): 347 to 448 s each on 16 vCPUs (AMD EPYC).", "r²SCAN+rVV10 single points on a crystal at several volumes in VASP, 3 runs (1 to 2 atoms): 86 to 334 s each on 16 vCPUs (AMD EPYC, Intel Xeon).", "a search with the learned potential PET-MAD, 4 runs (72 atoms): 49 to 70 s each on 16 vCPUs (AMD EPYC).", "rev-vdW-DF2 relaxation of a slab in VASP, with the learned potential PET-MAD choosing the steps, 5 runs (72 atoms): 481 to 826 s each on 16 vCPUs (AMD EPYC, Intel Xeon).", "rev-vdW-DF2 single point on a slab in VASP, with Bader's charges by critic2, 4 runs (72 atoms): 453 to 650 s each on 16 vCPUs (AMD EPYC, Intel Xeon).", "RPBE, BEEF-vdW and r²SCAN+rVV10 single points on a slab in VASP, 4 runs (72 atoms): 2,292 to 2,899 s each on 16 vCPUs (AMD EPYC, Intel Xeon).", "rev-vdW-DF2 test for spin in VASP, 4 runs (72 atoms): 1,270 to 2,522 s each on 16 vCPUs (AMD EPYC, Intel Xeon)."]}